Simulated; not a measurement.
{"formula": "C7H11MnN2O4P", "space_group": "P2_1", "property": "relaxed structure and formation energy", "method": {"name": "r²SCAN+rVV10", "program": "dft", "known_error": "On molecular and organic crystals with hydrogen in our tests, none with a Hubbard U, it put 14 formation energies 0.1 eV per atom below their measured enthalpies, and made volumes 5% too small, on average. Its competing phases and elements may have used any of our builds. Put on one zero, their energies agreed within 0.13 meV per atom in nine of ten, but about one magnetic run in fifty ended in another state."}, "notes": ["The hull is built from a list of measured and predicted phases of these elements, in the same method. Most of those were relaxed by a learned potential and then loosely by DFT, which in a few left the potential's cell as it was.", "In our tests the cohesive energies of 22 transition metals missed by 0.4 eV per atom on average, and a compound carries its elements' errors in proportion.", "The formation energy leaves out zero-point energy, which matters with so much hydrogen, and in our tests those of compounds rich in N–H bonds lay 0.06 to 0.19 eV per atom below their measured enthalpies.", "An organic compound can lie far above the hull and still keep, since its bonds change only over high barriers.", "The groups are judged by their atoms' distances, and leave out bonds to metals.", "A label such as N1 counts that element's sites, in the structure's order.", "Our list of phases has no other structure of this formula, so none was compared.", "Without a U, the gap in r²SCAN+rVV10 of a compound with moments on an open d shell can be several times too narrow.", "r²SCAN+rVV10 can choose the wrong magnetic order, or give one to a crystal that really has none."], "values": {"formation_energy_eV_per_atom": -0.592, "energy_above_hull_meV_per_atom": 150, "cohesive_energy_eV_per_atom": 4.73, "band_gap_eV": 1.59, "gap_is_direct": true, "least_direct_gap_eV": 1.59, "density_g_per_cm3": 1.9, "volume_Å3_per_atom": 9.18, "magnetic_order": "antiferromagnetic", "kind_of_order_is_decided_in_this_method": true, "net_moment_μB_per_formula_unit": 0.0, "covalent_groups_of_non_metals_per_formula_unit": {"C7H9N2O3P": 1, "H2O": 1}, "dimensions_of_bonding": 2, "is_polar": true, "nearest_neighbours_Å": {"H–O": 0.98, "N–H": 1.02, "H–C": 1.08, "N–C": 1.34, "P–O": 1.52, "Mn–O": 2.08}, "neighbours": {"N1": "1 H at 1.02 Å, 2 C at 1.46 and 1.47 Å (C–N–C 113°) and 1 Mn at 2.33 Å", "N2": "2 C at 1.34 Å (118° apart) and 1 Mn at 2.36 Å", "H1, H3, H4, H7, H8, H9, H10 and H11": "1 C at 1.08 to 1.10 Å", "H2": "1 O at 0.98 Å, facing 1 O at 2.02 Å (O–H···O 162°)", "H5": "1 N at 1.02 Å, facing 1 O at 2.02 Å (N–H···O 158°)", "H6": "1 O at 0.99 Å, facing 1 O at 1.71 Å (O–H···O 172°)", "Mn": "4 O at 2.08 to 2.28 Å and 2 N at 2.33 and 2.36 Å [MnO₄N₂ octahedron, angles 72 to 105°]", "C1": "1 N at 1.34 Å and 2 C at 1.39 and 1.50 Å", "C2": "2 H at 1.09 and 1.10 Å (108° apart), 1 N at 1.46 Å and 1 C at 1.50 Å (N–C–C 110°)", "C3, C5 and C7": "1 H at 1.08 to 1.09 Å and 2 C at 1.39 Å (C–C–C 118 to 119°)", "C4": "2 H at 1.09 and 1.10 Å (108° apart), 1 N at 1.47 Å and 1 P at 1.82 Å (N–C–P 108°)", "C6": "1 H at 1.08 Å, 1 N at 1.34 Å and 1 C at 1.39 Å (N–C–C 123°)", "P": "3 O (1 at 1.52, 1 at 1.53 and 1 at 1.54 Å) and 1 C at 1.82 Å", "O1": "2 H at 0.98 and 0.99 Å (105° apart) and 1 Mn at 2.28 Å", "O2, O3 and O4": "1 P at 1.52 to 1.54 Å and 1 Mn at 2.08 to 2.17 Å (P–O–Mn 116 to 138°)"}, "lowest_mixture_of_other_formulas": [{"formula": "C", "share_of_atoms": 0.231}, {"formula": "(NH4)7(HPO4)2(PO4)", "space_group": "P2_1", "share_of_atoms": 0.222, "formation_energy_eV_per_atom": -1.047, "structure_is_from": "the Materials Project"}, {"formula": "CH4", "space_group": "I-43m", "share_of_atoms": 0.192, "formation_energy_eV_per_atom": -0.258, "structure_is_from": "the Materials Project"}, {"formula": "NH3", "space_group": "P2_13", "share_of_atoms": 0.188, "formation_energy_eV_per_atom": -0.365, "structure_is_from": "the Materials Project"}, {"formula": "Mn3(PO4)2", "space_group": "P2_1/c", "share_of_atoms": 0.167, "formation_energy_eV_per_atom": -2.347, "structure_is_from": "the Materials Project"}], "energy_above_that_mixture_meV_per_atom": 150}, "structure": {"cell": {"a": 5.071, "b": 10.105, "c": 9.32, "beta": 90.96}, "sites": [["N", "2a", 0.0185, 0, 0.1892], ["N", "2a", 0.2252, 0.7262, 0.7182], ["H", "2a", 0.0498, 0.5936, 0.3987], ["H", "2a", 0.0177, 0.9752, 0.8705], ["H", "2a", 0.1228, 0.3099, 0.7424], ["H", "2a", 0.1616, 0.9868, 0.4063], ["H", "2a", 0.1709, 0.9521, 0.1411], ["H", "2a", 0.2775, 0.0517, 0.9056], ["H", "2a", 0.2872, 0.1173, 0.3001], ["H", "2a", 0.3385, 0.4464, 0.7179], ["H", "2a", 0.3576, 0.3846, 0.4984], ["H", "2a", 0.4087, 0.7408, 0.3165], ["H", "2a", 0.4914, 0.3696, 0.2458], ["Mn", "2a", 0.1377, 0.6698, 0.959], ["C", "2a", 0.0981, 0.6512, 0.6201], ["C", "2a", 0.1102, 0.0599, 0.3235], ["C", "2a", 0.1578, 0.6551, 0.475], ["C", "2a", 0.1936, 0.4031, 0.7897], ["C", "2a", 0.3579, 0.7381, 0.4293], ["C", "2a", 0.4109, 0.8097, 0.6728], ["C", "2a", 0.4854, 0.8175, 0.5305], ["P", "2a", 0.3621, 0.3774, 0.9609], ["O", "2a", 0.0948, 0.0637, 0.868], ["O", "2a", 0.1683, 0.3106, 0.0616], ["O", "2a", 0.3885, 0.7988, 0.0687], ["O", "2a", 0.4275, 0.5186, 0.0111]], "relaxed_in": "r²SCAN+rVV10", "before_relaxation": {"source": "a measured one from the Crystallography Open Database", "space_group": "P2_1", "cell": {"a": 5.088, "b": 10.437, "c": 9.513, "beta": 90.68}, "sites": [["N", "2a", 0.0244, 0, 0.1836], ["N", "2a", 0.2401, 0.723, 0.7142], ["H", "2a", 0.0544, 0.6136, 0.415], ["H", "2a", 0.0723, 0.9794, 0.8696], ["H", "2a", 0.1005, 0.3219, 0.7625], ["H", "2a", 0.1279, 0.9892, 0.3951], ["H", "2a", 0.167, 0.9638, 0.1427], ["H", "2a", 0.242, 0.0831, 0.8601], ["H", "2a", 0.2695, 0.1026, 0.3186], ["H", "2a", 0.3013, 0.4298, 0.7217], ["H", "2a", 0.3925, 0.3653, 0.5057], ["H", "2a", 0.3929, 0.7293, 0.3366], ["H", "2a", 0.4738, 0.354, 0.2661], ["Mn", "2a", 0.1447, 0.6663, 0.961], ["C", "2a", 0.1011, 0.6492, 0.6199], ["C", "2a", 0.103, 0.0578, 0.3273], ["C", "2a", 0.157, 0.6594, 0.479], ["C", "2a", 0.1816, 0.4012, 0.7939], ["C", "2a", 0.3481, 0.7307, 0.4311], ["C", "2a", 0.4317, 0.8037, 0.6704], ["C", "2a", 0.481, 0.8085, 0.527], ["P", "2a", 0.363, 0.374, 0.9583], ["O", "2a", 0.0818, 0.06, 0.8575], ["O", "2a", 0.171, 0.3199, 0.0584], ["O", "2a", 0.3984, 0.792, 0.0782], ["O", "2a", 0.4525, 0.5052, 0.0106]]}}, "measured": ["Measured at 291 K: a = 5.088 Å, b = 10.437 Å, c = 9.513 Å and β = 90.68° (Inorganic Chemistry, 2008; COD 4306793). The relaxed volume is 5.5% smaller. In the measured cell, the relaxed fractional coordinates put every atom but H within 0.17 Å of its measured place, and every H within 0.60 Å. A measured place of H is often rough, above all where it was found with X-rays, which hardly see H and put it too near the atom that it is bonded to. One Mn atom's 4 nearest O in the measured crystal lie at a mean of 2.28 Å, and in the relaxed one the same atoms lie at a mean of 2.16 Å. Either the calculation or the measurement may be at fault, since published coordinates are often much less sure than the cell."], "notes_on_the_results": {"notes": ["DFT reaches this structure both by itself and after a learned potential has taken the relaxation's first steps. No distortion of lower symmetry was looked for, except any that an order of spins or orbitals brings, so the crystal may be unstable against one.", "Its volume ends 5% smaller than in the measured structure from which it began. The calculation leaves out thermal and zero-point expansion.", "Through its 2 N and 4 O, Mn shares corners with 3 P. Through its 3 O, P shares corners with 3 Mn. That count leaves out C.", "The strongest bonds, judged by their lengths, form layers, and the shortest contact between those is H–H at 2.14 Å. Between atoms other than H it is C–O at 3.42 Å.", "The formation energy is relative to N₂ molecules, H₂ molecules, antiferromagnetic δ-Mn (lower in r²SCAN+rVV10 than its usual form), graphite, black P (measured enthalpies usually start from red P or else from white P, which lies higher) and O₂ molecules.", "The band gap is direct, at Γ. The valence bands are as high at the zone-boundary point k = (0.5, 0, 0), to within 0.01 eV. Here k is in the reciprocal axes of the conventional cell."]}, "run_times": {"relaxation_and_ground_state": ["The learned potential PET-OMat, first guess at the structure, which DFT may not use (52 atoms): 15 s on 4 vCPUs (Intel Xeon).", "r²SCAN+rVV10 single point, 17 runs (spin-polarised): from 13 s (52 atoms, 24 k-points, light settings) to 36 s (104 atoms, 20 k-points, light settings) on 16 vCPUs (AMD EPYC), summing to 6.2 min.", "r²SCAN+rVV10 relaxation, 4 runs (52 atoms, spin-polarised): from 53 s (12 k-points, 10 steps) to 3.4 min (20 k-points, 14 steps) on 16 vCPUs, summing to 6.3 min.", "r²SCAN+rVV10 single point with band energies, 2 runs (52 atoms, 90 k-points, spin-polarised): 91 s (bands at 45 k-points) and 2.4 min (bands at 105 k-points) on 16 vCPUs (AMD EPYC).", "Together these used 4.4 vCPU-hours."]}}